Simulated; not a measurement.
{"formula": "C38H34N6", "space_group": "P-1", "property": "band gap", "method": {"name": "HSE06, without phonons or spin–orbit coupling, but for the values that name the coupling", "program": "dft", "known_error": ""}, "notes": ["Coordinates of k are in the reciprocal axes of the conventional cell."], "structure": {"cell": {"a": 9.136, "b": 9.414, "c": 10.246, "alpha": 79.92, "beta": 65.81, "gamma": 62.85}, "sites": [["C", "2i", 0.0033, 0.0665, 0.0149], ["C", "2i", 0.0193, 0.8615, 0.6235], ["C", "2i", 0.0462, 0.0855, 0.2368], ["C", "2i", 0.0674, 0.8769, 0.835], ["C", "2i", 0.0719, 0.1683, 0.9111], ["C", "2i", 0.0973, 0.294, 0.941], ["C", "2i", 0.1567, 0.3674, 0.8124], ["C", "2i", 0.1688, 0.2867, 0.7038], ["C", "2i", 0.2006, 0.7711, 0.5509], ["C", "2i", 0.2272, 0.3151, 0.5543], ["C", "2i", 0.2484, 0.7815, 0.765], ["C", "2i", 0.248, 0.4191, 0.27], ["C", "2i", 0.2724, 0.7239, 0.397], ["C", "2i", 0.3063, 0.2615, 0.317], ["C", "2i", 0.3052, 0.4555, 0.1259], ["C", "2i", 0.3134, 0.7311, 0.6244], ["C", "2i", 0.42, 0.136, 0.2141], ["C", "2i", 0.4228, 0.3318, 0.0255], ["C", "2i", 0.4782, 0.1742, 0.0691], ["H", "2i", 0.072, 0.109, 0.4296], ["H", "2i", 0.075, 0.326, 0.0457], ["H", "2i", 0.1186, 0.088, 0.71], ["H", "2i", 0.1874, 0.014, 0.1836], ["H", "2i", 0.1524, 0.5135, 0.349], ["H", "2i", 0.1888, 0.4678, 0.7968], ["H", "2i", 0.1677, 0.7335, 0.3657], ["H", "2i", 0.2476, 0.4243, 0.524], ["H", "2i", 0.2571, 0.5785, 0.092], ["H", "2i", 0.3297, 0.8031, 0.3281], ["H", "2i", 0.3382, 0.7489, 0.8202], ["H", "2i", 0.3772, 0.6021, 0.3744], ["H", "2i", 0.4179, 0.1027, 0.8101], ["H", "2i", 0.4548, 0.6595, 0.5705], ["H", "2i", 0.4305, 0.9222, 1.0089], ["H", "2i", 0.4563, 0.9638, 0.3615], ["H", "2i", 0.4702, 0.3582, 0.9125], ["N", "2i", 0.1172, 0.1674, 0.7656], ["N", "2i", 0.2569, 0.2194, 0.4607], ["N", "2i", 0.4696, 0.9799, 0.2579]], "relaxed_in": "r²SCAN+rVV10", "starting_structure": "a measured one from the Crystallography Open Database"}, "values": {"band_gap_eV": 2.0, "gap_type": "indirect, but nearly direct", "valence_top_at": "Γ", "conduction_bottom_at": "zone-boundary point k = (0.5, 0.5, 0.5)", "least_direct_gap_eV": 2.02, "least_direct_gap_at": "zone-boundary point k = (0.5, 0.5, 0.5)", "band_gap_with_spin_orbit_eV": 2.0}, "ground_state": {"method": "r²SCAN+rVV10", "program": "dft", "energy_above_hull_meV_per_atom": 170, "band_gap_eV": 1.46, "magnetic_order": "none"}, "notes_on_the_results": {"notes": ["Spin–orbit coupling doesn't change the gap in r²SCAN on this structure, and so is taken not to change HSE06's."]}, "run_times": {"this_property": ["HSE06 single point with band energies (78 atoms, 12 k-points, bands at 9 k-points): 78 s on 32 vCPUs (Intel Xeon).", "r²SCAN single point, 2 runs (78 atoms): 19 s (3×3×3 k-mesh) and 28 s (4×4×4 k-mesh) on 16 vCPUs (Intel Xeon).", "r²SCAN single point with band energies, 4 runs (78 atoms, 3×3×3 k-mesh): from 24 s (bands at 15 k-points) to 64 s (bands at 96 k-points) on 16 vCPUs (Intel Xeon), summing to 2.9 min.", "r²SCAN+SOC single point with band energies (78 atoms, 3×3×3 k-mesh, with a search for the band edges over many further k-points): 57 s on 16 vCPUs (Intel Xeon).", "Together these used 1.9 vCPU-hours.", "Of these, the runs added for a study of the band edges with spin–orbit coupling (methods run: r²SCAN, r²SCAN+SOC) used 73 vCPU-minutes.", "A calculation may also rest on runs that weren't added for it."]}}